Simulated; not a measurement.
{"formula": "Zn3InAlSe6", "space_group": "R3", "property": "relaxed structure and formation energy", "method": {"name": "r²SCAN+rVV10", "program": "dft", "known_error": "On compounds with a large volume per atom in our tests, it missed measured formation enthalpies by 0.06 eV per atom and volumes by 1.7% on average. Its competing phases and elements may have used one too. Put on one zero, their energies agreed within 0.13 meV per atom in nine of ten, but about one magnetic run in fifty ended in another state."}, "notes": ["A learned potential took the relaxation's first steps, and DFT finished it. No distortion of lower symmetry was looked for, except any that an order of spins or orbitals brings, so the crystal may be unstable against one.", "The hull is built from a list of measured and predicted phases of these elements, in the same method. Most of those were relaxed by a learned potential and then loosely by DFT, which in a few left the potential's cell as it was.", "A label such as Se1 counts that element's sites, in the structure's order.", "The formation energy is relative to hcp Zn, fcc In, fcc Al and trigonal Se.", "Our list of phases has no other structure of this formula, so none was compared.", "The gap in r²SCAN+rVV10 is typically 20 to 30% too narrow, by our tests."], "values": {"formation_energy_eV_per_atom": -0.827, "energy_above_hull_meV_per_atom": 20, "cohesive_energy_eV_per_atom": 3.34, "band_gap_eV": 1.85, "gap_is_direct": true, "least_direct_gap_eV": 1.85, "density_g_per_cm3": 5.04, "volume_Å3_per_atom": 24.32, "magnetic_order": "none", "dimensions_of_bonding": 3, "is_polar": true, "nearest_neighbours_Å": {"Zn–Se": 2.38, "Al–Se": 2.39, "In–Se": 2.59}, "neighbours": {"Zn": "4 Se at 2.38 to 2.51 Å [ZnSe₄ tetrahedron, angles 100 to 120°]", "In": "4 Se at 2.59 Å [InSe₄ tetrahedron]", "Al": "4 Se (3 at 2.39 and 1 at 2.45 Å) [AlSe₄ tetrahedron]", "Se1": "1 Al at 2.45 Å and 3 Zn at 2.50 Å", "Se2": "3 Zn at 2.51 Å and 1 In at 2.59 Å", "Se3": "3 Zn at 2.38 Å", "Se4": "1 Al at 2.39 Å, 1 Zn at 2.46 Å and 1 In at 2.59 Å"}, "shortest_distances_of_other_pairs_Å": {"Zn–Zn": 3.67, "Zn–Al": 3.85, "In–Al": 3.98}, "lowest_mixture_of_other_formulas": [{"formula": "ZnSe", "space_group": "F-43m", "share_of_atoms": 0.364, "formation_energy_eV_per_atom": -0.828, "structure_is_from": "the Materials Project"}, {"formula": "ZnAl2Se4", "space_group": "I-4", "share_of_atoms": 0.318, "formation_energy_eV_per_atom": -0.976, "structure_is_from": "the Materials Project"}, {"formula": "ZnIn2Se4", "space_group": "I-4", "share_of_atoms": 0.318, "formation_energy_eV_per_atom": -0.737, "structure_is_from": "the Materials Project"}], "energy_above_that_mixture_meV_per_atom": 20}, "structure": {"cell": {"a": 6.89, "c": 19.522}, "sites": [["Zn", "9b", 0.0061, 0.3109, 0], ["In", "3a", 0, 0, 0.5004], ["Al", "3a", 0, 0, 0.1647], ["Se", "3a", 0, 0, 0.2904], ["Se", "3a", 0, 0, 0.6331], ["Se", "3a", 0, 0, 0.9451], ["Se", "9b", 0.0075, 0.3601, 0.4586]], "relaxed_in": "r²SCAN+rVV10", "before_relaxation": {"source": "a calculated one, made by putting other elements into a structure from the Materials Project or the Crystallography Open Database and relaxing it with the learned potential PET-OMat", "space_group": "R3", "cell": {"a": 7.031, "c": 19.749}, "sites": [["Zn", "9b", 0.0078, 0.3107, 0], ["In", "3a", 0, 0, 0.5013], ["Al", "3a", 0, 0, 0.1644], ["Se", "3a", 0, 0, 0.29], ["Se", "3a", 0, 0, 0.6344], ["Se", "3a", 0, 0, 0.9453], ["Se", "9b", 0.0036, 0.3558, 0.4592]]}}, "notes_on_the_results": {"notes": ["Through its 4 Se, Zn shares corners with 6 Zn (Zn–Se–Zn 101 to 113°), 2 In and 2 Al. Through its 4 Se, In shares corners with 6 Zn and 3 Al. Through its 4 Se, Al shares corners with 6 Zn and 3 In.", "No moments survive from a start with parallel spins.", "The band gap is direct, at Γ."]}, "run_times": {"relaxation_and_ground_state": ["The learned potential PET-MAD, first guess at the structure, which DFT may not use (11 atoms): 13 s on 4 vCPUs (AMD EPYC).", "r²SCAN+rVV10 single point (11 atoms, 50 k-points, spin-polarised): 14 s on 16 vCPUs (Intel Xeon).", "r²SCAN+rVV10 single point (11 atoms, 196 k-points): 3 s on one H100 GPU.", "r²SCAN+rVV10 relaxation (11 atoms, 50 k-points, 6 steps): 11 s on 16 vCPUs (AMD EPYC).", "r²SCAN+rVV10 single point with band energies, 3 runs (11 atoms, 50 k-points): from 7 s (bands at 3 k-points) to 22 s (bands at 15 k-points) on 4 vCPUs, summing to 43 s.", "Together these used 10 vCPU-minutes and 3 s of an H100."]}}